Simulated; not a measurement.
{"formula": "SrTe2", "space_group": "I4/mcm", "property": "effective masses", "method": {"name": "r²SCAN+rVV10 without spin–orbit coupling or phonons, as the bare bands' conductivity masses, averaged over each edge's carriers at 300 K", "program": "The DFT code and BoltzTraP2 26.3.1", "known_error": "In our tests against HSE06 with spin–orbit coupling, r²SCAN's mean masses were 8% off for the electrons of 12 semiconductors and 13% off for the holes of nine, which were mostly too light."}, "notes": ["A carrier's mass is the harmonic mean over directions.", "The distance to the next band is the least at one k-point, among the states within 0.1 eV of the edge.", "Spin–orbit coupling on its heavy atoms can change the masses markedly.", "Coordinates of k are in the reciprocal axes of the conventional cell.", "The remaining notes are on the crystal's structure and ground state.", "Without spin–orbit coupling, a narrow gap in r²SCAN+rVV10 of a compound of Sb, Te, Hg or Tl can be too wide as well as too narrow."], "structure": {"cell": {"a": 7.025, "c": 8.377}, "sites": [["Sr", "4a", 0, 0, 0.25], ["Te", "8h", 0.1403, 0.6403, 0]], "relaxed_in": "r²SCAN+rVV10", "starting_structure": "a calculated one, made by putting other elements into a structure from the Materials Project or the Crystallography Open Database and relaxing it with the learned potential PET-OMat"}, "values": {"electron_mass_mₑ": 0.44, "electron_masses_by_direction_mₑ": {"in the ab plane": 0.31, "along c": 2.4}, "electron_density_of_states_mass_mₑ": 2.1, "effective_density_of_conduction_states_at_300_K_per_cm3": 7.4e+19, "conduction_bottom_at": "near k = (0.26, 0.26, 0.01)", "distance_to_the_next_conduction_band_eV": 0.52, "hole_mass_mₑ": 0.37, "hole_masses_by_direction_mₑ": {"in the ab plane": 0.27, "along c": 1.6}, "hole_density_of_states_mass_mₑ": 0.47, "effective_density_of_valence_states_at_300_K_per_cm3": 8.1e+18, "valence_top_at": "zone-boundary point k = (0, 0, 1)", "distance_to_the_next_valence_band_eV": 1.16}, "ground_state": {"method": "r²SCAN+rVV10", "program": "dft", "energy_above_hull_meV_per_atom": 13, "magnetic_order": "none"}, "run_times": {"this_property": ["r²SCAN+rVV10 single point with band energies, 2 runs (6 atoms, 5×5×5 k-mesh): 9 s (bands at 1 k-point) and 16 s (bands at 40 k-points) on 4 vCPUs (AMD EPYC).", "r²SCAN+rVV10 single point with band energies, 5 runs (6 atoms, 5×5×5 k-mesh): from 6 s (bands at 256 k-points) to 10 s (bands at 320 k-points) on 16 vCPUs (AMD EPYC), summing to 42 s.", "BoltzTraP2, band interpolation and Boltzmann transport (6 atoms, 3 bands, 762 irreducible k-points): 22 s on 4 vCPUs (AMD EPYC).", "Together these used 14 vCPU-minutes."]}}